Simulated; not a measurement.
{"formula": "SrTiV2O8", "space_group": "C2/m", "property": "Seebeck coefficient against doping and temperature", "of": {"carriers": "holes"}, "method": {"name": "Boltzmann equation at a constant relaxation time, on HSE06's bands with spin–orbit coupling, as our own script fitted them to its levels and r²SCAN's", "program": "The DFT code and BoltzTraP2 26.3.1", "known_error": "In our only tests with gaps over 1 eV in r²SCAN, on three oxides and TiCoSb, whose gaps reach 2.2 eV, it fell short of all 14 measured coefficients, typically by a third."}, "notes": ["BoltzTraP2 interpolated the bands from 205 k-points that symmetry leaves distinct, and misses further points near the edges by about 1 meV.", "Each mass is that of one parabolic band with as many holes and the same conductivity or Seebeck coefficient.", "The values without an axis are for grains of all orientations side by side. In so low a symmetry the axes are the conductivity's principal ones, which are found anew at each doping and temperature.", "While one sign of carrier conducts, the coefficient depends on how the relaxation time changes with energy, and not on its length. The second set of values has scattering in proportion to the density of states, which in doped crystals missed measurements by more, nearly always falling short, and sometimes had the wrong sign.", "Doping only moves the Fermi level in the static crystal's bands, which is crude at 10²¹ per cm³. Phonon drag and polarons are left out, and whether the crystal can be so doped or so heated isn't calculated.", "The remaining notes are on the crystal's structure and ground state.", "In our tests on thirteen oxides of pentavalent V, the gap in r²SCAN was from 13% narrower than the measured one to 30% wider, and more often wider."], "caution": "Some of these results are doubtful; see the notes after them.", "structure": {"cell": {"a": 8.569, "b": 5.608, "c": 7.175, "beta": 91.98}, "sites": [["Sr", "2a", 0, 0, 0], ["Ti", "2c", 0, 0, 0.5], ["V", "4i", 0.367, 0, 0.7182], ["O", "4i", 0.2213, 0, 0.5523], ["O", "4i", 0.2962, 0, 0.9287], ["O", "8j", 0.022, 0.2403, 0.3037]], "relaxed_in": "r²SCAN", "starting_structure": "a calculated one, made by putting other elements into a structure from the Materials Project or the Crystallography Open Database and relaxing it with the learned potential PET-OMat"}, "values": {"net_doping_per_cm3": [1e+18, 1e+19, 1e+20, 1e+21], "seebeck_coefficient_microvolt_per_K": {"300 K": [632, 434, 240, 81], "600 K": [719, 520, 324, 143], "900 K": [768, 570, 373, 183]}, "seebeck_coefficient_with_scattering_by_density_of_states_microvolt_per_K": {"300 K": [586, 388, 196, 47], "600 K": [666, 468, 272, 92], "900 K": [714, 515, 318, 128]}, "seebeck_coefficient_by_axis_microvolt_per_K": {"best conducting": {"300 K": [635, 437, 244, 86], "600 K": [722, 524, 327, 144], "900 K": [768, 570, 373, 181]}, "second": {"300 K": [617, 419, 224, 71], "600 K": [707, 509, 313, 143], "900 K": [768, 570, 373, 188]}, "third": {"300 K": [657, 459, 261, 72], "600 K": [724, 525, 327, 134], "900 K": [769, 571, 373, 184]}}, "conductivity_over_relaxation_time_1e18_per_ohm_m_s": {"300 K": [0.012, 0.12, 1.2, 10], "600 K": [0.011, 0.11, 1.0, 9.3], "900 K": [0.0087, 0.087, 0.86, 7.8]}, "conductivity_over_relaxation_time_by_axis_1e18_per_ohm_m_s": {"best conducting": {"300 K": [0.024, 0.24, 2.3, 21], "600 K": [0.021, 0.21, 2.1, 19], "900 K": [0.017, 0.17, 1.7, 16]}, "second": {"300 K": [0.01, 0.1, 1.0, 7.2], "600 K": [0.0078, 0.078, 0.76, 6.4], "900 K": [0.0063, 0.062, 0.62, 5.5]}, "third": {"300 K": [0.0032, 0.032, 0.33, 3.1], "600 K": [0.0031, 0.031, 0.31, 2.7], "900 K": [0.0026, 0.026, 0.25, 2.3]}}, "fermi_level_below_the_valence_band_top_eV": {"300 K": [-0.13, -0.07, 0.0, 0.1], "600 K": [-0.31, -0.2, -0.07, 0.08], "900 K": [-0.52, -0.35, -0.16, 0.04]}, "conductivity_mass_in_electron_masses": {"300 K": [2.3, 2.3, 2.3, 2.7], "600 K": [2.7, 2.7, 2.7, 3.0], "900 K": [3.2, 3.2, 3.3, 3.6]}, "seebeck_mass_in_electron_masses": {"300 K": [2.9, 2.9, 2.9, 2.8], "600 K": [2.9, 2.9, 2.9, 2.8], "900 K": [2.8, 2.8, 2.8, 2.8]}, "highest_power_factor_over_relaxation_time_1e10_W_per_m_K2_s": {"300 K": 8.5, "600 K": 19, "900 K": 26}, "doping_at_that_power_factor_per_cm3": {"300 K": 3e+20, "600 K": 8e+20, "900 K": 1e+21}, "seebeck_coefficient_at_that_power_factor_microvolt_per_K": {"300 K": 154, "600 K": 159, "900 K": 183}, "gap_of_these_bands_eV": 3.82}, "ground_state": {"method": "r²SCAN", "program": "dft", "energy_above_hull_meV_per_atom": 5, "magnetic_order": "none"}, "notes_on_the_results": {"notes": ["The bands are r²SCAN's, corrected by a fit to HSE06's own levels at 48 k-points. Near the edges the fit misses a point that is left out of it by about 1 meV, on average.", "The bands have a gap of 3.82 eV, against a gap of 2.72 eV in r²SCAN with spin–orbit coupling.", "Within 0.3 eV of their top, the valence bands have maxima at the zone-boundary point k = (0, 0, 0.5) (one valley) and at Γ (one valley, 0.21 eV lower). Here k is in the reciprocal axes of the conventional cell. Valleys with a barrier of under 15 meV between them count as one.", "The highest power factor is sought among the dopings of 10¹⁷ to 10²¹ per cm³ that give the coefficient the carriers' own sign, and leave the Fermi level within 0.5 eV of the gap. At 900 K it is still rising at one of those limits.", "The remaining notes are on the crystal's structure and ground state.", "The crystal lies 5 meV per atom above another structure of this formula, one built by analogy with a form of SrTiP₂O₈, in space group C2/c."]}, "run_times": {"this_property": ["r²SCAN+SOC single point with band energies, 5 runs (12 atoms, 64 k-points): from 10 s (bands at 13 k-points) to 28 s (bands at 122 k-points) on 16 vCPUs (AMD EPYC), summing to 79 s.", "Gaussian-process model of a hybrid's correction to the bands, 3 runs: 1 to 2 s each on 4 vCPUs (AMD EPYC), summing to 5 s.", "HSE06+SOC single point with band energies, 2 runs (12 atoms, 24 k-points, light settings): 68 s (bands at 16 k-points) and 83 s (bands at 21 k-points) on 16 vCPUs (AMD EPYC).", "BoltzTraP2, band interpolation and Boltzmann transport (12 atoms, 11 bands, 205 irreducible k-points): 7 s on 4 vCPUs (AMD EPYC).", "BoltzTraP2, band interpolation and search for valleys (12 atoms, 11 bands, 205 irreducible k-points): 2 s on 4 vCPUs (AMD EPYC).", "Together these used 62 vCPU-minutes."]}}